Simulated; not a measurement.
{"formula": "CrTiSe3", "space_group": "P2_1/m", "property": "relaxed structure and formation energy", "method": {"name": "r²SCAN", "program": "dft", "known_error": "On magnetic metals in our tests, it missed measured formation enthalpies by 0.08 eV per atom and volumes by 2% on average. Its competing phases and elements may have used any of our builds. Put on one zero, their energies agreed within 0.13 meV per atom in nine of ten, but about one magnetic run in fifty ended in another state."}, "notes": ["A learned potential took the relaxation's first steps, and DFT finished it. No distortion of lower symmetry was looked for, except any that an order of spins or orbitals brings, so the crystal may be unstable against one.", "The hull is built from a list of measured and predicted phases of these elements, in the same method. Most of those were relaxed by a learned potential and then loosely by DFT, which in a few left the potential's cell as it was.", "In our tests the cohesive energies of 22 transition metals missed by 0.4 eV per atom on average, and a compound carries its elements' errors in proportion.", "A label such as Se1 counts that element's sites, in the structure's order.", "Our list of phases has no other structure of this formula, so none was compared.", "r²SCAN can give a metal moments that are too large, or that the real one lacks, and can choose the wrong order."], "caution": "Some of these results are doubtful; see the notes after them.", "structure": {"cell": {"a": 6.501, "b": 3.639, "c": 9.076, "beta": 104.04}, "sites": [["Cr", "2e", 0.23, 0.25, 0.4864], ["Ti", "2e", 0.373, 0.25, 0.854], ["Se", "2e", 0.5344, 0.25, 0.3424], ["Se", "2e", 0.7529, 0.25, 0.9973], ["Se", "2e", 0.9861, 0.25, 0.6646]], "relaxed_in": "r²SCAN", "before_relaxation": {"source": "a guess, made by putting other elements into another crystal's structure, and relaxing or resizing it with learned potentials", "space_group": "P2_1/m", "cell": {"a": 6.536, "b": 3.617, "c": 9.013, "beta": 104.31}, "sites": [["Cr", "2e", 0.2293, 0.25, 0.4861], ["Ti", "2e", 0.3737, 0.25, 0.8522], ["Se", "2e", 0.5333, 0.25, 0.3429], ["Se", "2e", 0.7525, 0.25, 0.9967], ["Se", "2e", 0.987, 0.25, 0.6656]]}}, "values": {"formation_energy_eV_per_atom": -1.103, "energy_above_hull_meV_per_atom": 3, "cohesive_energy_eV_per_atom": 4.25, "band_gap_eV": 0.0, "states_at_fermi_level_per_eV_per_atom": 0.2, "unenhanced_sommerfeld_coefficient_mJ_per_K2_per_mol_of_atoms": 0.47, "density_g_per_cm3": 5.37, "volume_Å3_per_atom": 20.83, "magnetic_order": "ferromagnetic", "kind_of_order_is_decided_in_this_method": true, "net_moment_μB_per_formula_unit": 4.0, "dimensions_of_bonding": 3, "is_polar": false, "nearest_neighbours_Å": {"Cr–Se": 2.5, "Ti–Se": 2.5}, "neighbours": {"Cr": "6 Se at 2.50 to 2.63 Å and 1 Ti at 3.24 Å [CrSe₆ octahedron, angles 84 to 97°]", "Ti": "6 Se at 2.50 to 2.72 Å, 1 Cr at 3.24 Å and 2 Ti at 3.31 Å [TiSe₆ octahedron, angles 84 to 97°]", "Se1": "3 Cr (1 at 2.62 and 2 at 2.63 Å) and 2 Ti at 2.72 Å", "Se2": "3 Ti (1 at 2.50 and 2 at 2.52 Å)", "Se3": "3 Cr (2 at 2.50 and 1 at 2.53 Å) and 1 Ti at 2.68 Å"}, "shortest_distances_of_other_pairs_Å": {"Cr–Cr": 3.56}, "lowest_mixture_of_other_formulas": [{"formula": "CrTi4Se8", "space_group": "C2/m", "share_of_atoms": 0.65, "formation_energy_eV_per_atom": -1.256, "structure_is_from": "OQMD"}, {"formula": "Cr3Se4", "space_group": "C2/m", "share_of_atoms": 0.35, "formation_energy_eV_per_atom": -0.826, "structure_is_from": "the Materials Project"}], "energy_above_that_mixture_meV_per_atom": 3}, "notes_on_the_results": {"notes": ["The states at the Fermi level are averaged over about 0.1 eV. Its bands overlap so little that this average may be what gives it most of them, so they and the Sommerfeld coefficient are only rough.", "Through its 6 Se, Cr shares a face with 1 Ti, edges with 6 Cr, and corners with 6 Ti. Through its 6 Se, Ti shares a face with 1 Cr, edges with 4 Ti, and corners with 6 Cr.", "The formation energy is relative to antiferromagnetic bcc Cr, ω-Ti (lower in r²SCAN than its usual form) and trigonal Se.", "The relaxed crystal is itself among the listed phases, one built by analogy with a form of CrVSe₃.", "It has no gap, as the valence and conduction bands overlap, by at least 0.20 eV.", "Its bands, in r²SCAN, touch or overlap only slightly, and that functional can close a real gap."]}, "run_times": {"relaxation_and_ground_state": ["The learned potential PET-OMat, first guess at the structure, which DFT may not use (10 atoms): 7 s on 4 vCPUs (Intel Xeon).", "r²SCAN single point (10 atoms, 48 k-points, spin-polarised): 15 s on 4 vCPUs (AMD EPYC).", "r²SCAN single point, 23 runs (spin-polarised): from 10 s (10 atoms, 216 k-points, light settings) to 59 s (20 atoms, 216 k-points) on 16 vCPUs (AMD EPYC), summing to 7.7 min.", "r²SCAN relaxation, 2 runs (spin-polarised): 21 s (10 atoms, 168 k-points, 6 steps) and 36 s (20 atoms, 84 k-points, 5 steps) on 16 vCPUs (AMD EPYC).", "r²SCAN single point, 2 runs (spin-polarised, light settings): 44 s (20 atoms, 108 k-points) and 2.9 min (10 atoms, 216 k-points) on 16 vCPUs (AMD EPYC).", "r²SCAN single point with band energies, 4 runs (10 atoms, 432 k-points, spin-polarised): from 27 s (bands at 39 k-points) to 42 s (bands at 317 k-points) on 16 vCPUs (AMD EPYC), summing to 2.2 min.", "Together these used 3.9 vCPU-hours."]}}